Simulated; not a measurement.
{"compound": "Co(C12H13)2", "formula": "C24H26Co", "g_per_mol": 373.4, "ligands_with_charges_guessed_from_their_bond_lengths": {"C12H13": "Cc1cc2c(C)ccc(C)[c-]2c1, bound by 5 C"}, "crystal": "The start is a measured structure (at 173 K, Raubenheimer et al., 2001, doi:10.1107/S010827010100974X; COD 2012197). As it's used here, it's in P-1 and is made of molecules, with 1 C24H26Co in a primitive cell.", "method": "Plane-wave PAW DFT in VASP 6.6.1, at 520 eV, without spin–orbit coupling. rev-vdW-DF2 relaxed the crystal, with its cell and in its starting symmetry unless a mode at Γ proved clearly unstable, and the free molecule. r²SCAN-D4, r²SCAN+rVV10 and, in all but the dearest crystals, PBE0-D4 are single points on those structures. The compound is taken to stay this crystal and to evaporate whole: melting, other crystal forms, the loss of a ligand and decomposition weren't calculated, so a value doesn't show that it can be sublimed. Each molecule is in a cube that keeps it over 9 Å from its images, with a dipole correction. The crystal's k-mesh is 2×2×2 for its energies, in a primitive cell of 7.4×7.8×8.8 Å. PBE0's exact exchange is cut off at 7 Å in both phases. No larger or smaller molecule was tried in the vapour. Its vibrations weren't calculated, so it has no vapour pressure, and the crystal's stability is untested.", "known_errors": ["In a check against measurements, rev-vdW-DF2 met our marks for enthalpies and temperatures, but missed our mark for changes between like compounds. They're mostly halides, carbonyls, cyclopentadienyls and β-diketonates, with no amide or alkoxide. Some vibrations, single points and gases' shapes were redone after its first scores.", "On 69 measured crystals the enthalpy's mean error was 13% in rev-vdW-DF2, 13% in r²SCAN-D4, 19% in r²SCAN+rVV10 and 11% in PBE0-D4, with biases of +8%, +3%, +17% and +3%. Part of that is the measurements', as two of one compound differ by 13% on average, in the 39 that have several. In rev-vdW-DF2 the change between 92 like pairs was off by 14 kJ/mol (81% of its mean size), with the right sign in 40 of the 53 changes of 10 kJ/mol or more.", "On 29, the kelvins at which a measured pressure is reached were off by 8%, 12%, 8% and 12%, in that order of methods, and the pressures by a mean 1.0, 1.6, 1.0 and 1.7 powers of ten. For the 16 metal-organics, hypothetical packings included, log10 of the calculated pressure over the measured one averaged +1.2, +1.9, +0.1 and +2.4, and 9 M(acac)3's entropies of sublimation were 12 to 20% too high, which r²SCAN+rVV10's high enthalpies offset.", "Hypothetical packings were off by 24% in 25 enthalpies and 15% in 6 temperatures, in rev-vdW-DF2. The worst temperature, ZrBr4's, was off by -44%.", "A second DFT program, our DFT code, repeated 44 early crystals' static energies on the same structures. It differed by a mean 1.5% in r²SCAN+rVV10, but was always lower in rev-vdW-DF2: by 4 to 7% for compounds with carbon, and by up to 18% for halides.", "In small crystals, 680 eV (six tested) or finer grids (five) moved the static energies by 0.6% at most. Another 3 Å on the least vacuum and the mesh's least repeat (eleven) moved them by up to 0.3%, or 2% in SbI3. A larger cell for the vibrations moved six crystals' entropies by up to 1.6%, and their lowest optical modes by up to 7%, but in 39 whose first cell had forces of over 0.04 eV/Å it moved the entropy by up to 6%, and in 17 of those a low mode by 10 to 58%. ", "For a random 30 early molecules of over 35 atoms, a longer search of the gas's shapes, from another seed, gained at most 0.6 kJ/mol (0.3% of the static energy). "], "spin": {"net_unpaired_electrons": "1", "about": "The lowest that was found in r²SCAN, for the molecule in its starting shape. It's held in both phases, with the crystal's molecules parallel.", "others_in_kJ_per_mol_above_it": {"3": 106, "5": 429}}, "sublimation": [{"change": "Co(C12H13)2, crystal → Co(C12H13)2, gas", "static_energy_kJ_per_mol": {"rev-vdW-DF2": 126.6, "r²SCAN-D4": 113.7, "r²SCAN+rVV10": 130.6, "PBE0-D4": 109.8, "range": "20.8 kJ/mol, 17% of their mean size"}, "enthalpy_at_298_K_kJ_per_mol_guessed_as_2RT_less": {"rev-vdW-DF2": 121.6, "r²SCAN-D4": 108.8, "r²SCAN+rVV10": 125.6, "PBE0-D4": 104.9, "range": "20.7 kJ/mol, 18% of their mean size"}}], "parts_of_the_first_static_energy_kJ_per_mol": {"parting_the_rigid_molecules_in_rev-vdW-DF2": 127.9, "their_relaxing_in_the_gas_in_rev-vdW-DF2": -1.3, "the_D4_term_of_r²SCAN-D4": 79.4, "the_D4_term_of_PBE0-D4": 126.9}, "in_rev-vdW-DF2": {"mean_bonds_Å": {"measured": {"Co–C": 2.119}, "relaxed_crystal": {"Co–C": 2.1}, "gas": {"Co–C": 2.101}}, "crystal": {"density_g_per_cm3": 1.314, "short_contacts_between_molecules_Å": {"H···H": 2.05, "C···H": 2.64, "C···C": 3.38}, "space_group": "P-1", "hall_symbol": "-P 1", "cell_Å_and_degrees": [7.399, 7.766, 8.835, 82.332, 69.757, 85.455], "fractional_sites": "Co 0.0000 0.0000 0.0000; C 0.7415 0.6041 0.3229; C 0.8616 0.6552 0.4023; C 0.7840 0.6373 0.1558; C 0.0301 0.7438 0.3180; C 0.6547 0.5892 0.0711; C 0.1565 0.8034 0.4005; C 0.3720 0.9131 0.7063; C 0.0466 0.7759 0.8937; C 0.2389 0.8661 0.0232; C 0.9583 0.7217 0.0661; C 0.0795 0.7763 0.1471; C 0.2267 0.8526 0.8667; H 0.6108 0.5346 0.3950; H 0.8218 0.6230 0.5340; H 0.5273 0.5220 0.1569; H 0.6033 0.7057 0.0090; H 0.7307 0.5033 0.9770; H 0.1050 0.7582 0.5311; H 0.1608 0.9470 0.3859; H 0.3070 0.7541 0.3491; H 0.4707 0.8047 0.6549; H 0.3023 0.9671 0.6177; H 0.4597 0.0152 0.7183; H 0.9920 0.7505 0.7994; H 0.3561 0.9242 0.0445"}, "gas": {"Co(C12H13)2": {"search": "The learned potential OrbMol-v2 relaxed 24 shaken starts, with any groups turned, and no other isomer tried. DFT relaxed the shape that it has in the crystal's start, and the potential's lowest. The first ended lower, by 4.2 kJ/mol. One ring was then turned halfway to its next atom and it was relaxed again, which gained under 0.3 kJ/mol, if anything.", "ligand_atoms_at_bonding_distance": "Co has 10 C", "dipole_D": 0.0, "structure_Å": "Co 0.000 0.000 0.000; C -2.632 -2.901 -0.798; C -2.684 -2.898 0.614; C 2.684 2.898 -0.614; C 2.632 2.901 0.798; C -1.519 -2.454 -1.501; C -1.626 -2.447 1.395; C 1.626 2.447 -1.395; C 1.519 2.454 1.501; C -1.468 -2.409 -3.000; C -1.686 -2.396 2.894; C 1.686 2.396 -2.894; C 1.468 2.409 3.000; C 3.067 -0.751 0.115; C -3.067 0.751 -0.115; C 0.876 -1.465 -1.118; C 0.790 -1.460 1.186; C -0.790 1.460 -1.186; C -0.876 1.465 1.118; C -0.411 -2.019 -0.733; C -0.464 -2.016 0.709; C 0.464 2.016 -0.709; C 0.411 2.019 0.733; C 1.648 -1.219 0.064; C -1.648 1.219 -0.064; H -3.500 -3.265 -1.357; H -3.591 -3.259 1.108; H 3.591 3.259 -1.108; H 3.500 3.265 1.357; H -2.400 -2.787 -3.443; H -1.314 -1.376 -3.361; H -0.632 -3.010 -3.397; H -2.648 -2.773 3.268; H -1.559 -1.361 3.261; H -0.882 -2.996 3.354; H 2.648 2.773 -3.268; H 1.559 1.361 -3.261; H 0.882 2.996 -3.354; H 2.400 2.787 3.443; H 1.314 1.376 3.361; H 0.632 3.010 3.397; H 3.760 -1.610 0.143; H 3.317 -0.141 -0.766; H 3.251 -0.137 1.009; H -3.760 1.610 -0.143; H -3.317 0.141 0.766; H -3.251 0.137 -1.009; H 1.236 -1.337 -2.138; H 1.074 -1.327 2.229; H -1.074 1.327 -2.229; H -1.236 1.337 2.138"}}}, "run_times": ["r²SCAN single point on a molecule, to choose its spin, in VASP, 3 runs (51 atoms): 147 to 230 s each on 16 vCPUs (AMD EPYC).", "rev-vdW-DF2 relaxation of a crystal and its cell in VASP (51 atoms): 602 s on 16 vCPUs (Intel Xeon).", "single points on a crystal, up to r²SCAN+rVV10, in VASP (51 atoms): 384 s on 16 vCPUs (AMD EPYC).", "single points on a crystal, up to PBE0, in VASP (51 atoms): 1,894 s on 16 vCPUs (AMD EPYC).", "rev-vdW-DF2 single point on a molecule in its crystal's shape, in VASP (51 atoms): 190 s on 16 vCPUs (AMD EPYC).", "a search of a molecule's shapes, with the learned potential OrbMol-v2 (51 atoms): 207 s on 8 vCPUs (AMD EPYC).", "rev-vdW-DF2 relaxation of a molecule in VASP, 3 runs (51 atoms): 1,061 to 1,310 s each on 16 vCPUs (AMD EPYC).", "single points on a molecule, up to r²SCAN+rVV10, in VASP (51 atoms): 1,567 s on 16 vCPUs (AMD EPYC).", "single points on a molecule, up to PBE0, in VASP (51 atoms): 679 s on 16 vCPUs (AMD EPYC)."]}